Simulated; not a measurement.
{"subject": "ZnO with Lu on 1.39% of the Zn sites (5.9×10²⁰ cm⁻³)", "series": ["Dopants on 1.39% of the Zn sites of ZnO (5.9×10²⁰ cm⁻³)", "Lu on Zn in ZnO"], "host": {"name": "ZnO", "space_group": "P6_3mc", "conventional_vectors_ang": {"a": [3.235, 0.0, 0.0], "b": [-1.618, 2.802, 0.0], "c": [0.0, 0.0, 5.212]}, "about": "Its lattice was relaxed beforehand in our DFT code, with r²SCAN.", "conduction_edge_at": "Γ", "valence_edge_at": "Γ"}, "cell": {"about": "One neutral dopant in a periodic cell with the undoped lattice, so the dopants form an ordered array, all of them substitutional, with no pairs, clusters or compensating defects. It doesn't show whether so much can be dissolved, or how much of it would be active in a real sample. In particular, one neutral dopant can't form a negative DX centre by taking another's electron.", "formula": "Zn71O72Lu", "nearest_dopants_apart_ang": 11.2, "vectors_ang": [[-9.706, -5.604, 0.0], [-9.706, 5.604, 0.0], [0.0, 0.0, -15.635]]}, "structure": {"method": "r²SCAN in VASP 6.6.1 (our patched build), on a k-mesh of 3×3×3, through Γ, with our own optimiser. PBEsol first relaxed 6 starts with no symmetry in a cell of 72 atoms: the dopant on its site, with its neighbours moved out or in, with a bond broken in either of two ways, and shaken. r²SCAN then relaxed the lowest few there, each with the symmetry that it nearly had, and the best once more with no symmetry and a bond stretched. The lowest, and up to three others that might be lower at this concentration, were then relaxed in this cell. A form with less symmetry is taken only if it's lower by about 0.03 eV. In r²SCAN, a dopant whose valence differs from the replaced atom's began with a moment, and unless one is given lost it, or was lower without it. A hybrid's own relaxation, which wasn't run, might trap a carrier that this leaves free.", "site": "Zn site, beside 4 O", "point_group": "3m", "keeps_the_site's_symmetry": true, "dopant's_move_ang": 0.09, "bonds_ang": ["O 2.067", "O 2.067", "O 2.067", "O 2.083"], "the_replaced_atom's_bonds_ang": ["O 1.971", "O 1.971", "O 1.971", "O 1.978"], "atoms_near_the_dopant_ang": ["Lu 0.000 0.000 0.000", "O 0.000 1.987 -0.572", "O 1.721 -0.993 -0.572", "O -1.721 -0.993 -0.572", "O 0.000 0.000 2.083", "O 0.000 0.000 -3.003", "Zn -1.684 -0.972 -2.586", "Zn 0.000 1.945 -2.586", "Zn 1.684 -0.972 -2.586", "Zn -3.318 -0.007 0.097", "Zn 1.665 -2.870 0.097", "Zn -1.665 -2.870 0.097", "Zn 1.653 2.877 0.097", "Zn -1.653 2.877 0.097", "Zn 3.318 -0.007 0.097", "Zn -1.645 -0.950 2.747", "Zn 0.000 1.900 2.747", "Zn 1.645 -0.950 2.747", "O 0.000 -3.705 -0.535", "O 3.208 1.852 -0.535", "O -3.208 1.852 -0.535", "O -3.230 -0.002 2.066", "O 1.616 -2.796 2.066", "O -1.616 -2.796 2.066", "O 1.613 2.798 2.066", "O -1.613 2.798 2.066", "O 3.230 -0.002 2.066"]}, "lattice_strain": {"method": "r²SCAN in VASP 6.6.1 (our patched build): the doped cell's stress, less the undoped cell's and corrected for the plane waves' cutoff and the forces left on its atoms, over the host's stiffness. This is the strain that would free the cell, to first order, averaged over the dopant's orientations. It includes the free carriers' own effect. The bands below are at the undoped lattice, and the gap's further change is the undoped host's under this strain, in r²SCAN.", "known_error": "Against measured lattices, for 17 dopants in Si, Ge, diamond, GaAs, GaSb and two oxides, the median error in the strain over the dopants' density was 0.25 Å³, or 9%, with every sign right, which passed our check. In those oxides, Nb's in SrTiO₃ was 1% too large, and Sn's in In₂O₃ 37% too small. It has no layered host.", "mean_linear_strain_percent": 0.204, "by_axis_percent": {"across c": 0.259, "along c": 0.095}, "linear_strain_over_the_dopants'_density_ang3": 3.47, "gap's_further_change_eV": -0.007}, "bands": {"method": "Each method is a self-consistent run in VASP 6.6.1 (our patched build) on the structure above, with a Gaussian smearing of 0.08 eV and no spin–orbit coupling. Our own script unfolds its orbitals by projecting them on the host's Bloch states. A doped cell's band edge is where most of the weight of the host's edge state has gone, so the dopant's own states may lie in the gap beyond it. Where the dopant splits degenerate states, an edge or valley is the mean of those that fold onto one k-point of the cell. Changes are from the same cell with no dopant, and an edge's own shift is against the mean potential at the cores of the host's atoms beyond the dopant's neighbours. A share on an atom is that of the weight within all the atoms' spheres. Carriers count as free where over half of their orbital (or 35%, if that gives a whole number of them) lies on the host's few states nearest the edge, or nearly all on its nearest dozen, and the edge itself holds some. Two filled orbitals that share one such state evenly count as one. The plane waves reach 430 eV, with the PAW files Lu_3, O_GW and Zn_GW. The undoped host's Fermi surface for that many carriers comes from fine k-meshes of its primitive cell, in the same method, at 0 K, and gives the rigid bands' values. The unfolded band's shift and slope at one pair of k-points then give the values with the dopant, and those with the same carriers in a uniform background in its place. Those points lie away from the array's Bragg planes, on HSE06's surface for the nearest of 0.5, 1, 2 or 3 carriers in the cell. An ordered array also slows an orbital just by mixing in the host's states that it folds nearby, as a random alloy wouldn't. So the slope is divided by that which the same mixture of up to 14 of the nearest would have in the rigid bands. The Fermi level and the edges keep the array's repulsion between those states, except among nearly level ones, whose mean is taken. The optical mass is ne²/ε₀ωp², with ωp unscreened, so a measured plasma edge lies lower by about √ε∞. It has no enhancement by phonons. None of these functionals has the carriers' dynamical screening, which narrows a real doped crystal's gap, and only the hybrid has part of their exchange. The absorption edge is the lowest vertical transition that the carriers don't block, whether or not it's allowed, with no excitons or band tails. The band that holds no carriers is taken to shift as its edge does. The array folds host states near the conduction edge onto each other, and the dopant's self-consistent potential mixes them. The scattering potential is the root-mean-square matrix element between those that first become nearly level, about 0.54 eV from the edge and 0.40 Å⁻¹ apart, times the cell's volume. Where a second band is nearly level at the same wavevector, the mean includes the element with it too, which may be zero by symmetry. In the Born approximation the rate of scattering between them goes as its square. It isn't a mobility, and says nothing of scattering between other states. It's left out where the dopant mixes them strongly with further levels.", "known_error": "The masses missed our check against measured plasma energies: for 10 pairs of host and dopant, HSE06's median error was 32%, and the meta-GGAs' 19 to 34%. In HSE06, Mo in In₂O₃ got no mass, and counts as a miss. P in Ge was within 1%, Sn in In₂O₃ about 10% too light, C in GaAs 45% too heavy, and Nb in SrTiO₃ 65% too light. Two labs' masses for Al in ZnO themselves differ by a factor of 1.8. The rise of the absorption edge, or of the Fermi level over the valence edge, missed our check: for 10 donors in oxides and GaN, HSE06's was always above the measured one, by a median of 0.24 eV, or 82%, and the meta-GGAs' by 0.23 to 0.29 eV. It had the right order in 39 of the 41 pairs of one lab's samples that differ by over 0.05 eV. The gap's narrowing by carriers missed our check: for Si in β-Ga₂O₃ and Zn in GaAs, HSE06 gave only about 12% of that inferred from measurements, and the meta-GGAs about 5%. In our tests on F in ZnO and Al in Si, a cutoff of 620 eV with finer grids moved the meta-GGAs' change of gap, Fermi level and mass by at most 1%. For Al in 54 atoms of Si, a finer k-mesh moved HSE06's by 3%, 1% and under 1%. The array's shape matters. For 147 dopants in two shapes of cell, scaled to one concentration, r²SCAN's change of gap differed by a median of 0.012 eV (28% of it), and for one in ten by over 0.04 eV, or more than its own size. Between two shapes of cell, for 120 donors and acceptors in r²SCAN, the dopant's effect on the Fermi level differed by a median of 0.006 eV (2% of its depth), and for one in ten by over 0.04 eV (9%). Its effect on the mass differed by under 4% of the mass for nine in ten.", "r²SCAN, a meta-GGA": {"k_mesh": "3×3×3, through Γ", "spin": "It was run without spin.", "outcome": "Each dopant gives 1 free electron to the host's conduction band, or 5.9×10²⁰ cm⁻³.", "undoped_gap_eV": 1.232, "gap_change_eV": 0.016, "conduction_edge": {"shift_eV": -0.003, "weight_kept_percent": 99, "on_the_dopant_percent": 1.0}, "valence_edge": {"shift_eV": -0.018, "weight_kept_percent": 96, "on_the_dopant_percent": 0.1, "split_between": [{"shift_eV": -0.264, "weight_percent": 11}, {"shift_eV": 0.012, "weight_percent": 85}]}, "free_electrons": {"with_the_dopant": {"fermi_level_above_the_conduction_edge_eV": 0.86, "fermi_level_above_the_valence_edge_eV": 2.108, "absorption_edge's_rise_eV": 0.962, "optical_mass_in_electron_masses": 0.397, "unscreened_plasma_energy_eV": 1.43}, "undoped_in_a_uniform_background": {"gap_change_eV": -0.012, "fermi_level_above_the_conduction_edge_eV": 0.872, "absorption_edge's_rise_eV": 0.946, "optical_mass_in_electron_masses": 0.395, "unscreened_plasma_energy_eV": 1.43}, "undoped_with_rigid_bands": {"fermi_level_above_the_conduction_edge_eV": 0.869, "absorption_edge's_rise_eV": 0.955, "optical_mass_in_electron_masses": 0.395, "optical_mass_by_axis": {"across c": 0.401, "along c": 0.384}, "unscreened_plasma_energy_eV": 1.43, "states_at_the_fermi_level_per_eV_cm3": 1.4e+21}, "rigid_bands'_change_with_spin_orbit_coupling": {"fermi_level's_depth_eV": 0.0, "optical_mass_percent": 0}}, "band_at_the_fermi_surface": {"slope_over_the_undoped_band's": 1.0, "with_only_the_seven_nearest_put_down_to_the_array": 1.0, "with_the_array's_own_slowing": 1.0, "weight_kept_percent": 99, "on_the_dopant_percent": 0.8, "mostly_in_its_shell": "s", "on_the_replaced_atom_when_undoped_percent": 0.6}, "scattering_potential_for_electrons_eV_ang3": 32.0}, "TASK, a meta-GGA made for band gaps": {"k_mesh": "3×3×3, through Γ", "spin": "It was run without spin.", "outcome": "Each dopant gives 1 free electron to the host's conduction band, or 5.9×10²⁰ cm⁻³.", "undoped_gap_eV": 2.066, "gap_change_eV": -0.003, "conduction_edge": {"shift_eV": -0.019, "weight_kept_percent": 99, "on_the_dopant_percent": 0.9}, "valence_edge": {"shift_eV": -0.016, "weight_kept_percent": 96, "on_the_dopant_percent": 0.0, "split_between": [{"shift_eV": -0.272, "weight_percent": 11}, {"shift_eV": 0.018, "weight_percent": 85}]}, "free_electrons": {"with_the_dopant": {"fermi_level_above_the_conduction_edge_eV": 0.783, "fermi_level_above_the_valence_edge_eV": 2.847, "absorption_edge's_rise_eV": 0.869, "optical_mass_in_electron_masses": 0.399, "unscreened_plasma_energy_eV": 1.43}, "undoped_in_a_uniform_background": {"gap_change_eV": -0.029, "fermi_level_above_the_conduction_edge_eV": 0.793, "absorption_edge's_rise_eV": 0.852, "optical_mass_in_electron_masses": 0.397, "unscreened_plasma_energy_eV": 1.43}, "undoped_with_rigid_bands": {"fermi_level_above_the_conduction_edge_eV": 0.789, "absorption_edge's_rise_eV": 0.877, "optical_mass_in_electron_masses": 0.398, "optical_mass_by_axis": {"across c": 0.404, "along c": 0.386}, "unscreened_plasma_energy_eV": 1.43, "states_at_the_fermi_level_per_eV_cm3": 1.4e+21}}, "band_at_the_fermi_surface": {"slope_over_the_undoped_band's": 1.0, "with_only_the_seven_nearest_put_down_to_the_array": 1.0, "with_the_array's_own_slowing": 1.0, "weight_kept_percent": 99, "on_the_dopant_percent": 0.7, "mostly_in_its_shell": "s", "on_the_replaced_atom_when_undoped_percent": 0.7}, "scattering_potential_for_electrons_eV_ang3": 45.0}, "LAK, a meta-GGA made for gaps and bonding": {"k_mesh": "3×3×3, through Γ", "spin": "It was run without spin.", "outcome": "Each dopant gives 1 free electron to the host's conduction band, or 5.9×10²⁰ cm⁻³.", "undoped_gap_eV": 1.463, "gap_change_eV": 0.022, "conduction_edge": {"shift_eV": 0.003, "weight_kept_percent": 99, "on_the_dopant_percent": 1.1}, "valence_edge": {"shift_eV": -0.019, "weight_kept_percent": 96, "on_the_dopant_percent": 0.1, "split_between": [{"shift_eV": -0.265, "weight_percent": 11}, {"shift_eV": 0.013, "weight_percent": 84}]}, "free_electrons": {"with_the_dopant": {"fermi_level_above_the_conduction_edge_eV": 0.825, "fermi_level_above_the_valence_edge_eV": 2.31, "absorption_edge's_rise_eV": 0.933, "optical_mass_in_electron_masses": 0.4, "unscreened_plasma_energy_eV": 1.42}, "undoped_in_a_uniform_background": {"gap_change_eV": -0.004, "fermi_level_above_the_conduction_edge_eV": 0.836, "absorption_edge's_rise_eV": 0.918, "optical_mass_in_electron_masses": 0.398, "unscreened_plasma_energy_eV": 1.43}, "undoped_with_rigid_bands": {"fermi_level_above_the_conduction_edge_eV": 0.835, "absorption_edge's_rise_eV": 0.921, "optical_mass_in_electron_masses": 0.398, "optical_mass_by_axis": {"across c": 0.403, "along c": 0.388}, "unscreened_plasma_energy_eV": 1.43, "states_at_the_fermi_level_per_eV_cm3": 1.4e+21}}, "band_at_the_fermi_surface": {"slope_over_the_undoped_band's": 1.0, "with_only_the_seven_nearest_put_down_to_the_array": 1.0, "with_the_array's_own_slowing": 0.99, "weight_kept_percent": 99, "on_the_dopant_percent": 0.8, "mostly_in_its_shell": "s", "on_the_replaced_atom_when_undoped_percent": 0.7}, "scattering_potential_for_electrons_eV_ang3": 38.0}, "no_result": {"HSE06": "It wasn't run in this cell."}, "agreement": "The methods agree on the number of free carriers. At the undoped lattice the gap widens in r²SCAN and LAK, and changes by no more than 0.01 eV in TASK. Against the rigid bands', the optical mass changes by no more than 8% in r²SCAN, TASK and LAK."}, "run_times": ["PBEsol relaxation of a doped cell in VASP, 6 runs (72 atoms): 594 to 1,218 s each on 8 vCPUs (AMD EPYC).", "r²SCAN relaxation of a doped cell in VASP, 4 runs (72 to 144 atoms): 1,651 to 10,119 s each on 32 vCPUs (AMD EPYC).", "r²SCAN bands of the doped cell in VASP (144 atoms): 3,555 s on 32 vCPUs (AMD EPYC).", "r²SCAN bands of the undoped cell in VASP (144 atoms): 1,694 s on 32 vCPUs (AMD EPYC).", "r²SCAN bands of the undoped cell with carriers in a uniform background in VASP (144 atoms): 1,873 s on 32 vCPUs (Intel Xeon).", "TASK bands of the doped cell in VASP (144 atoms): 3,965 s on 32 vCPUs (AMD EPYC).", "TASK bands of the undoped cell in VASP (144 atoms): 2,910 s on 32 vCPUs (Intel Xeon).", "TASK bands of the undoped cell with carriers in a uniform background in VASP (144 atoms): 2,340 s on 32 vCPUs (AMD EPYC).", "LAK bands of the doped cell in VASP (144 atoms): 2,803 s on 32 vCPUs (Intel Xeon).", "LAK bands of the undoped cell in VASP (144 atoms): 3,335 s on 32 vCPUs (AMD EPYC).", "LAK bands of the undoped cell with carriers in a uniform background in VASP (144 atoms): 2,055 s on 32 vCPUs (AMD EPYC).", "r²SCAN stress of the doped cell in VASP (144 atoms): 3,302 s on 32 vCPUs (AMD EPYC).", "r²SCAN stress of the undoped cell in VASP (144 atoms): 1,878 s on 32 vCPUs (Intel Xeon)."]}